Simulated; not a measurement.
{"formula": "La6Ir2Te3Se", "space_group": "C2/m", "property": "Bader charges", "method": {"name": "r²SCAN+rVV10, with Bader's analysis of the density", "program": "our DFT code", "known_error": "In our tests on over 100 crystals, our DFT code's and VASP's mean charges of an element differed by 0.01 e in the median, and by about 0.3 e at most, in perchlorates, where our DFT code's match a calculation with all the electrons."}, "notes": ["Sites are numbered by element in the order of the structure's list, and are given only where an element's atoms differ by 0.05 e or more.", "A Bader charge is not an oxidation state: in a salt it's usually smaller, and in an alloy it also counts how the atoms share the space.", "Our own script averages the atoms' charges, and gives any maximum of the density on a bond between two like atoms of a non-metal or metalloid to those atoms.", "Electrons between the atoms, as in an electride, count as an atom's unless the density has a maximum there.", "The values leave out spin–orbit coupling."], "values": {"mean_charges_e": {"La": 1.54, "Ir": -1.99, "Te": -1.29, "Se": -1.39}, "charges_of_unlike_sites_e": {"La1": 1.57, "La2": 1.48, "La3": 1.57}, "mean_basin_volumes_Å3": {"La": 23.3, "Ir": 34.3, "Te": 42.2, "Se": 33.8}}, "structure": {"cell": {"a": 19.5, "b": 4.32, "c": 9.132, "beta": 106.7}, "sites": [["La", "4i", 0.1682, 0, 0.6207], ["La", "4i", 0.1772, 0, 0.065], ["La", "4i", 0.4821, 0, 0.2488], ["Ir", "4i", 0.3328, 0, 0.1653], ["Te", "2a", 0, 0, 0], ["Te", "4i", 0.3411, 0, 0.6601], ["Se", "2c", 0, 0, 0.5]], "relaxed_in": "r²SCAN+rVV10", "starting_structure": "a calculated one from the Alexandria database"}, "ground_state": {"method": "r²SCAN+rVV10", "program": "our DFT code", "energy_above_hull_meV_per_atom": 0, "magnetic_order": "none"}, "run_times": {"this_property": ["Our DFT code, r²SCAN+rVV10 single point with Bader charges (12 atoms, 288 k-points): 30 s on 16 vCPUs (AMD EPYC)."]}}